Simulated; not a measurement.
{"formula": "ScFeIr", "space_group": "Imma", "property": "magnetic moments under pressure", "method": {"name": "r²SCAN, from cells of slightly less and more volume with the shape and atoms relaxed, at 0 K", "program": "dft", "known_error": "In our tests of r²SCAN on three strongly magnetic metals, the net moment's fall with pressure was within 12% of the measured one in two of them, but three times too small in YFe₂, and in 29 crystals whose d ln m/d ln V was 1 or more, another meta-GGA found no magnetic order in half, and typically differed by a factor of two in the rest."}, "notes": ["The values leave out spin–orbit coupling.", "The remaining notes are on the crystal's structure and ground state.", "r²SCAN puts the magnetic metals Cr, Fe and Co too low in energy beside many of their compounds, so one that has been made can seem unstable, most of all where that element is among its competing phases.", "r²SCAN can give a metal moments that are too large, or that the real one lacks, and can choose the wrong order."], "structure": {"cell": {"a": 4.904, "b": 5.428, "c": 7.056}, "sites": [["Sc", "4e", 0, 0.25, 0.6241], ["Fe", "4c", 0.25, 0.25, 0.25], ["Ir", "4a", 0, 0, 0]], "relaxed_in": "r²SCAN", "starting_structure": "a calculated one from the Alexandria database"}, "values": {"log_moment_slope_with_log_volume": 0.94, "hydrostatic_bulk_modulus_GPa": 171}, "ground_state": {"method": "r²SCAN", "program": "dft", "energy_above_hull_meV_per_atom": 76, "magnetic_order": "ferromagnetic"}, "notes_on_the_results": {"notes": ["With 2% less and more volume (steps of 0.02 in ln V), and the shape and atoms relaxed, in the same magnetic order, the pressure changes by +3.56 and −3.27 GPa, which is a bulk modulus of 171 GPa. Each 1% of volume changes a by 0.41%, b by 0.30% and c by 0.30%.", "The integral of the spin density's size, which is 1.27 μB per atom, changes by −1.92% when squeezed and by +1.86% when stretched, so d ln m/d ln V is 0.94. The net moment changes by −0.036 and +0.032 μB per formula unit."]}, "run_times": {"this_property": ["r²SCAN relaxation in a fixed cell, 6 runs (6 atoms, 10×10×10 k-mesh, spin-polarised): from 20 s (2 steps) to 34 s (3 steps) on 16 vCPUs (Intel Xeon), summing to 2.7 min."]}}